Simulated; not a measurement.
{"formula": "BaIr2Ga2B", "space_group": "P4/mmm", "property": "optical response and colour of a metal", "method": {"name": "r²SCAN", "program": "dft", "known_error": "In our tests on 21 metals, its reflectance near 633 nm missed the measured one by 4 percentage points in the median, but by 19 to 28 in copper, TiN and AuAl₂, and in an earlier test by 38 in VN."}, "notes": ["The spectrum is that of independent particles, without local fields or spin–orbit coupling. The free electrons' damping isn't calculated, but taken as 0.1 eV. The transitions between bands are smeared by 0.1 eV, and their lifetimes, which would smooth peaks and dips, are left out.", "A reflectance is a flat surface's at normal incidence, and the colour is that of its mirror reflection in daylight. They and ε are means over polarisations. The film is free-standing and has that mean ε, and the sunlight is AM1.5G. The sphere is far smaller than the wavelength, and a value for a range is a mean over photon energy.", "The lowest plasmon is taken as the first energy at which ε₁ rises through zero with an ε₂ under 2, or under 5 if that zero is sharp. The strongest peak of energy loss can lie far higher. Over 8 eV ε₁ often grazes zero, so the plasmon can be many eV wide, and another zero could have counted. Its energy hasn't been tested against measurement."], "values": {"unscreened_plasma_energy_of_free_electrons_eV": 3.66, "least_unscreened_plasma_energy_over_polarisations_eV": 3.51, "polarisation_of_plasmon_and_onset": "along c", "lowest_plasmon_eV": 13.61, "interband_onset_eV": null, "reflectance_percent": {"450 nm": 41, "550 nm": 45, "633 nm": 46, "650 nm": 46}, "permittivity_at_633_nm": {"ε1": 6.7, "ε2": 17}, "interband_ε2": {"0.5 eV": 11, "0.75 eV": 10, "1 eV": 14, "1.25 eV": 16, "1.5 eV": 15, "2 eV": 17, "3 eV": 12, "5 eV": 9.9}, "colour_CIELAB": {"L*": 73, "a*": 1, "b*": 4, "C*": 4}, "sunlight_absorbed_by_an_opaque_piece_percent": 54, "daylight_through_a_10_nm_film_percent": 29, "width_of_hyperbolic_range_eV": 0.0, "absorption_of_a_small_sphere_in_water_um2_per_um3": {"400 to 700 nm": 14, "700 to 1350 nm": 5.8}, "mean_interband_ε2_from_800_to_2500_nm": 13}, "structure": {"cell": {"a": 4.175, "c": 6.298}, "sites": [["Ba", "1a", 0, 0, 0], ["Ir", "2e", 0, 0.5, 0.5], ["Ga", "2h", 0.5, 0.5, 0.2479], ["B", "1b", 0, 0, 0.5]], "relaxed_in": "r²SCAN", "starting_structure": "a calculated one from the Alexandria database"}, "ground_state": {"method": "r²SCAN", "program": "dft", "energy_above_hull_meV_per_atom": 82, "magnetic_order": "none"}, "notes_on_the_results": {"notes": ["The free electrons' plasma energy is 3.66 eV (3.5 across c and 3.9 along c). The plasmon is given for light polarised along c, where the crystal conducts best. That polarisation's ε₁ first rises through zero at 0.87 eV, but with an ε₂ of 16 that is too damped to count as a plasmon. The lowest zero that is sharp, or has little loss, is the plasmon at 13.61 eV.", "Up to 8 eV, the mean ε₂ of the transitions between bands has local peaks of 17 at 1.9 eV and 7.1 at 6.3 eV. For light polarised along c, the ε₂ of the transitions between bands is already over 1 at 0.3 eV, the lowest energy that is looked at, so no onset is given. A clear window, in which it stays under 1 just above the plasmon, is looked for only where the plasmon lies under 5 eV.", "The absorption of a small sphere of it in water has no strong, clear peak between 0.5 and 5 eV, but rises to 52 μm² per μm³ by 5 eV. The sphere's plasmon needs ε₁ near −3.5 and a small ε₂.", "From 5.61 eV to 6.32 eV, ε₁ is negative for one polarisation and positive for another, and that is the widest of several such stretches. But to count as hyperbolic it has to be larger in size than ε₂ in both, and no such range is 0.05 eV wide. Within that stretch it comes nearest at 5.90 eV, where ε is 2.1 + 6.4i across c and −1.4 + 4.1i along c."]}, "run_times": {"this_property": ["r²SCAN single point with independent-particle optics (6 atoms, 576 k-points, 86 bands, k·p interpolation between the k-points): 79 s on 4 vCPUs (Intel Xeon)."]}}